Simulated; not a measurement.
{"formula": "BaPr2Sc2O7", "space_group": "P4_2/mnm", "property": "point defect", "of": {"defect": "F on O's site", "site": ["O", "8j", 0.3087, 0.3087, 0.2918]}, "method": {"name": "r²SCAN supercell at one k-point, searched from several starting structures in PBEsol, corrected for its size, and set against HSE06's band edges", "program": "VASP 6.6.1, with our DFT code for the band edges and the permittivity, and pydefect 0.10.1 for the correction"}, "notes": ["Charges from +1 to −1 were calculated, in a supercell of 192 atoms whose images lie 11.6 Å apart. There, at one mean-value k-point, away from Γ, VASP relaxed 13 defect structures with PBEsol, and then, with r²SCAN, the best at each charge that the defect held. A relaxation stops, often at its first step in the second functional, once it is predicted to gain under 4 meV more in the first or 8 meV in the second, and that gain is counted. One that runs out of steps may have up to 50 meV left. The size correction (after Kumagai and Oba) uses a static permittivity of 21. Of three sites it is on the one that is lowest at a charge of +1, by 0.15 and 0.29 eV in PBEsol. Its other charges were started only there, and on another site its levels may differ. Of the five sites that O has, only three were calculated.", "Aligned by the mean electrostatic potential, HSE06's valence-band top lies 0.71 eV below r²SCAN's, and its conduction-band bottom 0.33 eV above r²SCAN's, whose gap is 4.13 eV with the supercell's settings. The 4f electrons of Pr are held in the core, so any band edge, level or trapping that they would bring is left out. Unless it is said below, a deep level stays put while those edges move, so its depth changes by that edge's shift.", "The competing phases have Pr only as trivalent, so a real phase with another valence could raise the defect's least cost.", "The remaining notes are on the crystal's structure and ground state.", "Pr is calculated as trivalent, with its 4f electrons held in the core, so their moment and levels are left out. Its PAW file is pslibrary's, regenerated with an added f projector that was set by agreement with VASP.", "Pr's filled 4f level can really lie above the anions' bands, and narrow the gap greatly.", "The gap in r²SCAN is usually too narrow, unless a real 4f level lies inside it."], "caution": "Some of these results are doubtful; see the notes after them.", "values": {"host_band_gap_eV": 5.18, "stable_charges": [1, -1], "further_charges_may_be_stable": true, "transition_levels": [{"charges": "+1/-1", "above_valence_band_eV": 4.7, "below_conduction_band_eV": 0.48}], "formation_energy_with_fermi_level_at_valence_band_top_eV": {"+1": -3.77, "-1": 5.62}, "formation_energy_with_fermi_level_in_mid_gap_eV": -1.18, "growth_for_these_energies": {"favours_the_defect": "most", "chemical_potentials_from_elements_at_0_K_eV": {"F": -6.28, "O": -5.98}, "in_equilibrium_with": ["elemental Ba", "solid PrScO₃ from the Materials Project", "solid BaF₂ from the Materials Project"]}}, "structure": {"cell": {"a": 5.812, "c": 20.51}, "sites": [["Ba", "4f", 0.2408, 0.2408, 0], ["Pr", "8j", 0.2278, 0.2278, 0.1836], ["Sc", "8j", 0.2436, 0.2436, 0.3996], ["O", "4e", 0, 0, 0.0939], ["O", "4e", 0, 0, 0.3736], ["O", "4g", 0.283, 0.717, 0], ["O", "8h", 0, 0.5, 0.1116], ["O", "8j", 0.3087, 0.3087, 0.2918]], "relaxed_in": "r²SCAN", "starting_structure": "a calculated one from the Materials Project"}, "ground_state": {"method": "r²SCAN", "program": "our DFT code", "energy_above_hull_meV_per_atom": 0, "magnetic_order_without_4f_moments": "none"}, "notes_on_the_results": {"notes": ["The level (+1/−1) is where those two charges cross, but the charge 0 may be stable between them, since the search for a trapped electron found only one that has at most a quarter of its orbital on any one atom, and whose depth this method can't give. Such a carrier can still be a small polaron that one atom shares with its neighbours. By r²SCAN or r²SCAN+rVV10, with the self-interaction taken out, most that we examined had over two thirds of their orbital on seven atoms. The charge of −1 may not be stable at all, since the state at a charge of 0 may lie lower.", "At a charge of +1, it has 3 Pr at 2.39 to 2.59 Å, 1 Sc at 2.44 Å and 3 O at 2.78 to 2.85 Å, where O had 1 Sc at 2.27 Å, 3 Pr at 2.32 to 2.50 Å and 3 O at 2.82 to 2.89 Å. At a charge of −1, it has 4 Pr at 2.40 to 2.51 Å and 5 O at 2.57 to 2.81 Å, where O had 1 Sc at 2.27 Å, 3 Pr at 2.32 to 2.50 Å and 1 O at 2.89 Å (of which 1 Pr is now 4.60 Å away and 1 Sc is now 3.65 Å away), and lies 2.2 Å off the site.", "At a charge of −1 the extra electrons spread widely from each of the search's usual starting structures that settled in PBEsol, whose conduction band lies too low. So four distorted starting structures were relaxed again at a k-point where that band lies 0.50 eV higher. The lowest structure that kept those electrons localised was relaxed in r²SCAN at the usual k-point, and kept them there too.", "These further numbers aren't settled. A state at a charge of 0 isn't counted, since a carrier might trap itself more deeply. If it is counted, then by r²SCAN's own states, at +1, 0 and −1, the metastable (+1/0) lies 0.20 eV below the conduction-band bottom. At a charge of 0 the search for a trapped electron found one that is bound by 0.42 eV, but only 22% of it lies on its leading atom. The distortion that traps the electron costs 1.13 eV, so that its light would peak at 3.62 eV.", "F₂ and O₂ are taken as no richer than at 1000 K and 1 bar, and all else is at 0 K. With the Fermi level less than 3.77 eV above the valence-band top its energy is below zero, so it would form until it had pushed the Fermi level back.", "At a charge of −1 it has moved so far that it is really an interstitial beside a vacancy. Only the nearest neighbours are listed, so longer bonds may be left out. HSE06 often makes so wide a gap too narrow, by a few tenths of an eV or, in the widest, by over 2 eV, so levels may lie further from one edge or both than is given, and one just inside the true gap may be missed. The edges' error also passes into the formation energies of charged states, and of those with a shallow or localised carrier."], "on_the_method": {"known_error": "Twenty donors' levels were 0.15 eV from measured ones on average, but the seven deeper than 0.1 eV were 0.4 off and the worst 1.4; formation energies were 0.5 eV off for Schottky and Frenkel pairs, nearly all in halides, and a like calculation of neutral oxygen vacancies was 0.8 eV off."}}, "run_times": {"this_property": ["Our DFT code, r²SCAN single point (48 atoms, 16 k-points): 26 s on 4 vCPUs (AMD EPYC).", "Our DFT code, HSE06 single point with band energies (48 atoms, 16 k-points, bands at 1 k-point): 3.0 min on 32 vCPUs (Intel Xeon).", "Our DFT code, r²SCAN single point with band energies (48 atoms, 36 k-points, bands at 4 k-points): 16 s on 16 vCPUs (AMD EPYC).", "Our DFT code, r²SCAN DFPT Γ-point phonons, permittivity and Born charges with their ground state (48 atoms, 16 k-points, 16-point k-mesh for the field's response in a reduced basis): 40 min on 16 vCPUs (AMD EPYC).", "pydefect, finite-size charge corrections, 20 runs: 2 to 10 s each on 4 vCPUs, summing to 68 s.", "Its runs, timed or not, include those on the perfect crystal, and any on an element, but not those behind its hull of competing phases."]}}